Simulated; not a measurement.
{"formula": "Y3ZnGa3", "space_group": "C2/m", "property": "magnetic moments under pressure", "method": {"name": "r²SCAN, from cells of slightly less and more volume with the shape and atoms relaxed, at 0 K", "program": "dft", "known_error": "In our tests of r²SCAN on three strongly magnetic metals, the net moment's fall with pressure was within 12% of the measured one in two of them, but three times too small in YFe₂, and in 29 crystals whose d ln m/d ln V was 1 or more, another meta-GGA found no magnetic order in half, and typically differed by a factor of two in the rest."}, "caution": "The crystal's structure or ground state is in some doubt; see the notes after the results.", "structure": {"cell": {"a": 10.723, "b": 4.344, "c": 14.166, "beta": 110.52}, "sites": [["Y", "4i", 0.038, 0, 0.3812], ["Y", "4i", 0.1021, 0, 0.9213], ["Y", "4i", 0.2435, 0, 0.2228], ["Zn", "4i", 0.2531, 0, 0.6059], ["Ga", "4i", 0.3706, 0, 0.4554], ["Ga", "4i", 0.3894, 0, 0.9252], ["Ga", "4i", 0.463, 0, 0.7677]], "relaxed_in": "r²SCAN", "starting_structure": "a calculated one from the Alexandria database"}, "values": {"log_moment_slope_with_log_volume": 0.21, "hydrostatic_bulk_modulus_GPa": 75.6}, "ground_state": {"method": "r²SCAN", "program": "dft", "energy_above_hull_meV_per_atom": 18, "magnetic_order": "ferromagnetic"}, "notes_on_the_results": {"notes": ["With 2% less and more volume (steps of 0.02 in ln V), and the shape and atoms relaxed, in the same magnetic order, the pressure changes by +1.58 and −1.45 GPa, which is a bulk modulus of 75.6 GPa. Each 1% of volume changes a by 0.35%, b by 0.31% and c by 0.36%, and the angles too.", "The integral of the spin density's size, which is 0.13 μB per atom, changes by −0.45% when squeezed and by +0.39% when stretched, so d ln m/d ln V is 0.21. The net moment changes by −0.002 and +0.002 μB per formula unit.", "The remaining notes are on the crystal's structure and ground state.", "DFT often gives a metal weak moments that the real one lacks, so this one's may not be real."]}, "run_times": {"this_property": ["r²SCAN relaxation in a fixed cell, 7 runs (14 atoms, 288 k-points, spin-polarised): from 45 s (2 steps) to 2.7 min (4 steps) on 16 vCPUs, summing to 11 min."]}}